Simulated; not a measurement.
{"formula": "La2Ni5Cu5", "space_group": "Pmmm", "property": "Bader charges", "method": {"name": "r²SCAN, with Bader's analysis of the density", "program": "our DFT code", "known_error": "In our tests on over 100 crystals, our DFT code's and VASP's mean charges of an element differed by 0.01 e in the median, and by about 0.3 e at most, in perchlorates, where our DFT code's match a calculation with all the electrons."}, "notes": ["A Bader charge is not an oxidation state: in a salt it's usually smaller, and in an alloy it also counts how the atoms share the space.", "Our own script averages the atoms' charges, and gives any maximum of the density on a bond between two like atoms of a non-metal or metalloid to those atoms.", "Electrons between the atoms, as in an electride, count as an atom's unless the density has a maximum there."], "values": {"mean_charges_e": {"La": 1.43, "Ni": -0.33, "Cu": -0.24}, "mean_basin_volumes_Å3": {"La": 19.9, "Ni": 13.2, "Cu": 13.7}}, "structure": {"cell": {"a": 4.036, "b": 5.004, "c": 8.638}, "sites": [["La", "1a", 0, 0, 0], ["La", "1g", 0, 0.5, 0.5], ["Ni", "1d", 0.5, 0, 0.5], ["Ni", "2q", 0, 0, 0.3395], ["Ni", "2r", 0, 0.5, 0.165], ["Cu", "1f", 0.5, 0.5, 0], ["Cu", "4v", 0.5, 0.2491, 0.2515]], "relaxed_in": "r²SCAN", "starting_structure": "a calculated one from the Open Quantum Materials Database"}, "ground_state": {"method": "r²SCAN", "program": "our DFT code", "energy_above_hull_meV_per_atom": 0, "magnetic_order": "none"}, "run_times": {"this_property": ["Our DFT code, r²SCAN single point with Bader charges (12 atoms, 504 k-points): 83 s on 4 vCPUs (AMD EPYC)."]}}